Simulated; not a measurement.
{"formula": "Y6SbP3S2", "space_group": "C2/m", "property": "Mössbauer parameters", "of": {"nucleus": "121Sb"}, "method": {"name": "r²SCAN", "program": "dft", "known_error": "In our tests its isomer shifts missed 16 measured ones by 0.5 mm/s on average, and its quadrupole couplings missed 83 measured ones of various elements, three of them Sb's, by 10% in the median."}, "notes": ["The parameters are for atoms at rest. Velocities are for the γ ray of 37.13 keV. The coupling is eQVzz, for the ground level's tabulated quadrupole moment Q of −543 mb (Stone, IAEA, INDC(NDS)-0833, 2021).", "The isomer shift is against InSb, from the density at the nucleus by a straight line that is fitted to the measured shifts of 16 sites. In our tests that line put InSb itself at +0.47 mm/s, and not at zero. How well it ranks similar crystals hasn't been tested.", "Spin–orbit coupling is left out, which can move the gradients at and beside Sb. In our tests it moved some heavy elements' by next to nothing, and Bi's in Bi₂Se₃ by over half."], "caution": "Some of these results are doubtful; see the notes after them.", "values": {"sites": {"Sb": {"isomer_shift_mm_per_s": 1.49, "quadrupole_coupling_mm_per_s": -0.82, "Vzz_1e21_V_per_m2": 1.87, "asymmetry": 0.39, "Vzz_axis": "at 76° to its shortest bond (to Y)"}}}, "structure": {"cell": {"a": 17.678, "b": 4.039, "c": 8.136, "beta": 103.7}, "sites": [["Y", "4i", 0.1652, 0, 0.5888], ["Y", "4i", 0.1734, 0, 0.0803], ["Y", "4i", 0.4989, 0, 0.267], ["Sb", "2a", 0, 0, 0], ["P", "2c", 0, 0, 0.5], ["P", "4i", 0.3336, 0, 0.1695], ["S", "4i", 0.3304, 0, 0.6621]], "relaxed_in": "r²SCAN", "starting_structure": "a calculated one from the Alexandria database"}, "ground_state": {"method": "r²SCAN", "program": "dft", "energy_above_hull_meV_per_atom": 42, "magnetic_order": "none"}, "notes_on_the_results": {"notes": ["At Sb, a coarser mesh of k-points changes the quadrupole coupling by 0.06 mm/s.", "By Löwdin's projections, Sb's valence shell holds 1.47 s and 3.98 p electrons, of which the p orbital along the axis of Vzz holds 1.34 electrons, and the two across it 1.32 each on average. These counts move charge from anions to cations, so they compare only between sites with like neighbours, and to about 0.03 electron. In our tests an imbalance of under 0.2 electron followed the gradient poorly. In a few test crystals an s electron was worth about −19 mm/s of shift, and a p electron +1."]}, "run_times": {"this_property": ["r²SCAN single point with electric field gradients, 2 runs (12 atoms): 9 s (288 k-points) and 28 s (756 k-points) on 16 vCPUs (Intel Xeon).", "r²SCAN single point (12 atoms, 288 k-points): 32 s on 16 vCPUs (Intel Xeon).", "Together these used 18 vCPU-minutes."]}}